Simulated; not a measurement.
{"formula": "Sr3La4O9", "space_group": "Cc", "property": "surface energy and band edges", "of": {"face": "(1 1 0)", "terminations": ["Sr2O, with O at 0.42 Å beneath it as cut", "O, with La at 0.48 Å and Sr at 0.62 Å beneath it as cut"]}, "method": {"name": "r²SCAN on a slab", "program": "dft"}, "notes": ["The slab's two sides differ, so its energy and stress are their means, and any pair of numbers is in the order of the terminations.", "The slab is bare and stoichiometric. A learned potential (PET-OMat) chose its cut.", "The remaining notes are on the crystal's structure and ground state.", "The gap in r²SCAN is typically 20 to 30% too narrow, by our tests."], "caution": "Some of these results are doubtful; see the notes after them.", "structure": {"cell": {"a": 11.781, "b": 7.293, "c": 13.427, "beta": 115.21}, "sites": [["Sr", "4a", 0, 0.0652, 0], ["Sr", "4a", 0.0964, 0.1603, 0.276], ["Sr", "4a", 0.1809, 0.4188, 0.9453], ["La", "4a", 0.0961, 0.3593, 0.6592], ["La", "4a", 0.3056, 0.1249, 0.5674], ["La", "4a", 0.3541, 0.3124, 0.225], ["La", "4a", 0.376, 0.1292, 0.863], ["O", "4a", 0.0643, 0.1377, 0.847], ["O", "4a", 0.0927, 0.2656, 0.4725], ["O", "4a", 0.1281, 0.3467, 0.1071], ["O", "4a", 0.1983, 0.0576, 0.682], ["O", "4a", 0.2924, 0.4299, 0.8196], ["O", "4a", 0.3316, 0.1756, 0.3971], ["O", "4a", 0.3696, 0.1863, 0.0443], ["O", "4a", 0.3823, 0.4195, 0.622], ["O", "4a", 0.481, 0.0244, 0.7516]], "relaxed_in": "r²SCAN", "starting_structure": "a calculated one from the Materials Project", "slab": {"atoms": 96, "thickness_A": 18.1, "surface_cell": {"a": 6.93, "b": 12.68, "gamma": 99.4}}}, "values": {"mean_surface_energy_J_per_m2": null, "ionisation_energy_eV": null, "electron_affinity_eV": null}, "ground_state": {"method": "r²SCAN", "program": "dft", "energy_above_hull_meV_per_atom": 38, "magnetic_order": "none"}, "notes_on_the_results": {"notes": ["As cut, the slab has an electric field inside, from a polar cut or from charge that passes between its sides, and it wasn't relaxed. Another termination of this face needn't have one. Such a field tilts a slab's levels, and makes its energy depend on its thickness. So its figures are unreliable, and none is given as a value.", "The cut breaks 11.5 Sr–O (2.47 to 2.80 Å) and 8.1 La–O (2.37 to 2.54 Å) bonds per nm², besides 1.2 Sr–O (3.34 Å) contacts, for the two new faces together."], "on_the_method": {"known_error": "None applies, since it gives no value."}}, "run_times": {"this_property": ["The learned potential PET-OMat, first guess at the structure, which DFT may not use (32 atoms): 9 s on 4 vCPUs (AMD EPYC).", "The learned potential PET-OMat, screening and relaxations of candidate slabs, 6 runs: from 64 s (at most 128 atoms, 1 face) to 8.4 min (at most 128 atoms, 17 faces) on 16 vCPUs, summing to 21 min.", "r²SCAN single point, 31 runs: from 17 s (64 atoms, 12 k-points) to 13 min (128 atoms, 40 k-points, cell with vacuum) on 16 vCPUs, summing to 2.1 h.", "r²SCAN single point, 5 runs (32 atoms): from 23 s (24 k-points) to 71 s (30 k-points) on 4 vCPUs, summing to 3.0 min.", "r²SCAN single point, 3 runs (cell with vacuum): from 8.9 min (128 atoms, 40 k-points) to 17 min (192 atoms, 24 k-points) on 32 vCPUs (Intel Xeon), summing to 42 min.", "r²SCAN relaxation in a fixed cell, 6 runs (cell with vacuum): from 82 s (96 atoms, 3 k-points, 7 steps) to 5.7 min (160 atoms, 3 k-points, 8 steps) on 16 vCPUs (Intel Xeon), summing to 21 min.", "r²SCAN single point with band energies, 3 runs (bands at 17 k-points, cell with vacuum): from 9.2 min (160 atoms, 6 k-points) to 12 min (128 atoms, 15 k-points) on 16 vCPUs (Intel Xeon), summing to 32 min.", "r²SCAN single point with band energies (32 atoms, 15 k-points, bands at 1 k-point): 20 s on 4 vCPUs (Intel Xeon).", "HSE06 single point with band energies (32 atoms, 15 k-points, bands at 1 k-point): 32 s on 16 vCPUs (Intel Xeon).", "HSE06 single point, 2 runs (cell with vacuum): 3.6 min (96 atoms, 2 k-points) and 4.8 min (64 atoms, 6 k-points) on 16 vCPUs (Intel Xeon).", "Together these used 78 vCPU-hours.", "These runs were for 11 cuts of its faces together."]}}